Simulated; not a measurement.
{"formula": "PbSe", "space_group": "Fm-3m", "property": "point defect", "of": {"defect": "interstitial Se"}, "method": {"name": "r²SCAN+rVV10 supercell at one k-point, searched from several starting structures in PBEsol, corrected for its size, and set against HSE06's band edges, with the energies of the states that are stable or nearly so from a larger supercell of 128 atoms", "program": "VASP 6.6.1, with our DFT code for the band edges and the permittivity, and pydefect 0.10.1 for the correction", "known_error": "This sort of defect wasn't checked systematically, but donors' levels deeper than 0.1 eV were 0.4 eV from measured ones on average, and anion vacancies' 0.6 eV; formation energies were 0.5 eV off for Schottky and Frenkel pairs, nearly all in halides, and a like calculation of neutral oxygen vacancies was 0.8 eV off; those tests had no larger supercell."}, "notes": ["Charges from +4 to −2 were calculated, in a supercell of 54 atoms whose images lie 13.0 Å apart. There, at one mean-value k-point, away from Γ, VASP relaxed 19 defect structures with PBEsol, and then, with r²SCAN+rVV10, the best at each charge that the defect held. A relaxation stops, often at its first step in the second functional, once it is predicted to gain under 4 meV more in the first or 8 meV in the second, and that gain is counted. One that runs out of steps may have up to 50 meV left. The size correction (after Kumagai and Oba) uses a static permittivity of over 200.", "The remaining notes are on the crystal's structure and ground state.", "Without spin–orbit coupling, the gap in r²SCAN+rVV10 of a compound of Pb, Bi or Po can be far wider than the real one, as it is in PbTe and Bi₂Te₃.", "With spin–orbit coupling a gap in r²SCAN+rVV10 is usually too narrow, so it needn't be nearer the real one than the gap without."], "caution": "Some of these results are doubtful; see the notes after them.", "structure": {"cell": {"a": 6.14}, "sites": [["Pb", "4a", 0, 0, 0], ["Se", "4b", 0.5, 0.5, 0.5]], "relaxed_in": "r²SCAN+rVV10", "starting_structure": "a measured one from the Crystallography Open Database"}, "values": {"host_band_gap_eV": 0.72, "stable_charges": [0], "transition_levels": [], "formation_energy_with_fermi_level_at_valence_band_top_eV": {"+2": 2.18, "+1": 2.0, "0": 1.87, "-2": 3.6}, "formation_energy_with_fermi_level_in_mid_gap_eV": 1.87, "growth_for_these_energies": {"favours_the_defect": "most", "chemical_potentials_from_elements_at_0_K_eV": {"Se": 0.0}, "in_equilibrium_with": ["elemental Se"]}, "opposite_growth": {"chemical_potentials_from_elements_at_0_K_eV": {"Se": -1.34}, "in_equilibrium_with": ["elemental Pb"], "adds_to_formation_energy_eV": 1.34}}, "ground_state": {"method": "r²SCAN+rVV10", "program": "our DFT code", "energy_above_hull_meV_per_atom": 0, "magnetic_order": "none"}, "notes_on_the_results": {"notes": ["Aligned by the mean electrostatic potential, HSE06's valence-band top lies 0.11 eV below r²SCAN+rVV10's, and its conduction-band bottom 0.04 eV above r²SCAN+rVV10's, whose gap is 0.57 eV with the supercell's settings. Spin–orbit coupling is left out, and may narrow that gap by up to about 1 eV. Unless it is said below, a deep level stays put while those edges move, so its depth changes by that edge's shift.", "With r²SCAN+rVV10, VASP also relaxed the states that are stable or nearly so in a larger supercell, of 128 atoms whose images lie 17.4 Å apart, and corrected them likewise. That changed their energies by +0.45 eV at +2, +0.25 eV at +1, +0.14 eV at 0 and +0.08 eV at −2. The results include those changes, while the structures and any other state's energy are the first cell's. Counting from the valence-band top, the first cell alone gave no level in the gap. A still larger cell might move the formation energy by up to as much again, either way.", "The defect is neutral at every Fermi level, with no level in the gap. No positive state was found to be stable in the gap (though the crossing (+1/0) lies only 0.13 eV inside the valence band). No negative state was found to be stable in the gap (though the crossing (0/−2) lies only 0.14 eV inside the conduction band).", "At a charge of 0, it has 2 Se at 2.47 to 2.71 Å and 2 Pb at 2.76 Å.", "At a charge of −2 it or the atoms near it can rearrange, but the best such structure that was found misses being stable by 0.29 eV where it comes nearest: it has 4 Pb at 2.80 Å and 4 Se at 3.10 Å.", "At a charge of +2 and +1, where it isn't stable, the last carriers may be the band's own, which only so small a cell holds near the defect. Only the nearest neighbours are listed, so longer bonds may be left out.", "The remaining notes are on the crystal's structure and ground state.", "An estimate puts this formula's other structure higher. It rests on a stored DFT result in our DFT code's r²SCAN+rVV10."]}, "run_times": {"this_property": ["Our DFT code, r²SCAN single point, 2 runs (2 atoms): 3 s (6×6×6 k-mesh) and 5 s (9×9×9 k-mesh) on 4 vCPUs.", "Our DFT code, r²SCAN single point with band energies, 3 runs (2 atoms, 7×7×7 k-mesh): from 3 s (bands at 3 k-points) to 5 s (bands at 4 k-points) on 4 vCPUs, summing to 13 s.", "Our DFT code, HSE06 single point (2 atoms, 6×6×6 k-mesh): 5 s on 16 vCPUs (AMD EPYC).", "Our DFT code, r²SCAN DFPT Γ-point phonons, permittivity and Born charges with their ground state (2 atoms, 9×9×9 k-mesh, 9×9×9 k-mesh for the density and further k-points of its own for the field's response): 30 s on 4 vCPUs (Intel Xeon).", "Our DFT code, r²SCAN DFPT Γ-point phonons with their ground state (2 atoms, 14×14×14 k-mesh): 6 s on 16 vCPUs (AMD EPYC).", "pydefect, finite-size charge corrections, 21 runs: 1 to 3 s each on 4 vCPUs, summing to 43 s.", "Its runs, timed or not, include those on the perfect crystal, and any on an element, but not those behind its hull of competing phases."]}}